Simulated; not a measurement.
{"formula": "K2ZnPb", "space_group": "Cmcm", "property": "band gap", "method": {"name": "HSE06, without phonons or spin–orbit coupling, but for the values that name the coupling", "program": "dft", "known_error": "In our tests on 27 semiconductors to which it gave under 1 eV, HSE06 missed the measured gap by 0.2 eV on average."}, "notes": ["HSE06's band edges were sought on its k-mesh, at points where the ground state's bands lie at or near their edges, and where its own levels pointed to a narrower gap. So a place that symmetry doesn't fix is usually taken from those bands, and is only rough.", "The change that spin–orbit coupling makes to the gap is from HSE06 made self-consistent with it.", "In our tests on 16 gaps under 4 eV, HSE06 with the coupling was 0.2 eV narrower than measured on average, and it can be 1 eV narrower in an ionic crystal.", "Coordinates of k are in the reciprocal axes of the conventional cell."], "structure": {"cell": {"a": 10.975, "b": 8.26, "c": 6.423}, "sites": [["K", "8g", 0.1704, 0.3488, 0.25], ["Zn", "4a", 0, 0, 0], ["Pb", "4c", 0, 0.7436, 0.25]], "relaxed_in": "r²SCAN", "starting_structure": "a calculated one, made by putting other elements into a structure from the Materials Project or the Crystallography Open Database and relaxing it with the learned potential PET-OMat"}, "values": {"band_gap_eV": 0.47, "gap_type": "indirect", "valence_top_at": "zone-boundary point k = (1, 0, 0)", "conduction_bottom_at": "near k = (0, 0.08, 0)", "least_direct_gap_eV": 0.8, "least_direct_gap_at": "near k = (1, 0.13, 0)", "band_gap_with_spin_orbit_eV": 0.58, "least_direct_gap_with_spin_orbit_eV": 0.9}, "ground_state": {"method": "r²SCAN", "program": "dft", "energy_above_hull_meV_per_atom": 2, "band_gap_eV": 0.37, "band_gap_with_spin_orbit_eV": 0.46, "magnetic_order": "none"}, "notes_on_the_results": {"notes": ["The coupling changes the ground state's gap by at most a third, and on average narrows its direct gaps by under a third of the least one, so the bands are taken not to be inverted by it."]}, "run_times": {"this_property": ["HSE06 single point with band energies, 3 runs (8 atoms): from 17 s (3×3×3 k-mesh, bands at 8 k-points) to 24 s (75 k-points, bands at 8 k-points) on 16 vCPUs (Intel Xeon), summing to 62 s.", "HSE06+SOC single point with band energies, 2 runs (8 atoms, 36 k-points): 66 s (bands at 1 k-point) and 2.1 min (bands at 4 k-points) on 16 vCPUs.", "Together these used 67 vCPU-minutes."]}}